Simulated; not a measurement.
{"layers_of": "NO", "formula": "NO", "series": "Only the coverage changes.", "face": "IrAl(110)", "about": "Part of a network of reactions for the thermal atomic layer deposition of IrAl on itself. The slab was cut from the crystal at rev-vdW-DF2's lattice (a = 3.006 Å), and is 6.5 Å thick, with its lowest 50% of atoms held and Al and Ir outermost. In rev-vdW-DF2 it had the lowest surface energy, by only 1 to 3%, of 8 endings of 5 low-index faces that aren't polar, each in its smallest cell, at chemical potentials midway between those of the film's equilibria with its two neighbouring solids. In rev-vdW-DF2's tests of this slab with Cl, CO and an adatom, a finer k-mesh than the energies' moved an energy of adsorption by up to 0.04 eV (2.2%), a wider cell (where the site was the same) by 0.02 eV (1.0%), and more held layers by 0.08 eV (4.1%), where the percentages are of those energies' mean size.", "method": "Plane-wave PAW DFT in our DFT code. rev-vdW-DF2 made the structures and vibrations, from starts that learned potentials proposed, and r²SCAN+rVV10, optB88-vdW and RPBE are single points on those structures. optB88-vdW is close kin to rev-vdW-DF2, so their agreement shows little. RPBE has no dispersion, so it binds large fragments too weakly, to the slab and to each other. A star marks what is adsorbed. Energies are electronic, with no zero-point energy unless they say so. PET-MAD ran with D3 dispersion. The slab is Al32Ir32, with its lowest 32 atoms held, in a cell of 1.02 nm² by 22.5 Å, with a dipole correction. Its k-mesh is 2×2 shifted for structures and 3×3 for energies, which are extrapolated from a Gaussian smearing of 0.2 eV. Each energy had a search for lower electronic states. rev-vdW-DF2's also tested for a magnet, and the other methods have spin only where it found one. Each layer is the lowest that was found with every copy whole and touching the slab, and with no atom of the slab over about 1.8 Å from its site. It has to repeat with the cell, so an order that doesn't fit is missed. Copies may not come within bonding distance, of about 1.25 single bonds, except by metal, Si or B atoms, or as bare P. Nothing here tests a layer against breaking up, or against a compound of the film.", "known_errors": ["Against 9 binding energies of H, O and small molecules on Ru, Rh and Ir, derived from measurements, the mean absolute error was 0.33 eV (29% of the mean size) in rev-vdW-DF2, 0.49 (43%) in r²SCAN+rVV10, 0.33 (29%) in optB88-vdW and 0.29 (25%) in RPBE. In rev-vdW-DF2, all of them were too strong. RPBE's error is mostly that of NH₃ and two alkanes, which it binds too weakly or not at all. In rev-vdW-DF2, 7 differences between them of over 0.2 eV (0.61 on average) were 25% off, and 100% had the right sign. So rev-vdW-DF2 missed our pass mark (0.2 eV and 25%, with differences under 50% off and 85% right in sign). Trends between faces are barely tested. No measured case had a halogen, a precursor or a large ligand, or was on Mo or a compound.", "Against the 7 densest layers seen in vacuum on Ru and Rh, the mean absolute error was 0.10 of a layer (17% of the mean size) in rev-vdW-DF2, 0.14 (23%) in r²SCAN+rVV10, 0.10 (17%) in optB88-vdW and 0.08 (14%) in RPBE. Ours end where one more molecule binds by under 30 kT, partly at assumed temperatures, and Cl's and Br's were 56% and 31% too dense in rev-vdW-DF2, though slow sticking may limit the measured ones. Against 2 measured falls of binding with coverage on Ru, the mean absolute error was 0.18 eV (41% of the mean size) in rev-vdW-DF2, 0.15 (34%) in r²SCAN+rVV10, 0.18 (40%) in optB88-vdW and 0.07 (16%) in RPBE. So rev-vdW-DF2 met our pass mark (20% in the layers, and 0.2 eV and 50% in the falls). No measured case was of a large ligand, or on Mo or a compound.", "For 42 random fragments and faces, a search twice as long from another seed differed by 0.010 eV a copy on average over 216 counts (4% of their mean change with coverage), and 0.24 at worst, where no atom of the slab had moved by over 0.8 Å. Where one had, it was 0.037 eV a copy on average over 69 counts (11% of their mean change with coverage), and 0.23 at worst.", "In 54 random cases with no spin in the narrower cells, VASP's r²SCAN+rVV10 gave the changes in a copy's mean energy with coverage within 0.011 eV of this program's on average (2.4% of their mean size), and 0.05 eV at worst."], "search": "At each count the learned potential PET-MAD began 80 to 112 relaxations, of ordered and random arrangements and of changes to the lowest. Another learned potential also ranked the lowest, with short anneals. DFT relaxed up to 4 of each count, and a lower one may exist.", "reaction": "NO(g) → NO*", "how_to_read": "A further copy's energy is the mean for those added since the row before. Structures have z from the clean slab's highest atom. Only the last listed copy vibrates, with everything else still, and it needn't be a typical one.", "clean_face_in_rev-vdW-DF2": {"sides_Å": [[10.41, 0.0], [-3.47, 9.82]], "repeats_of_its_smallest_cell": 8, "work_function_eV": 5.22, "highest_atoms_Å": "Al 6.94 6.14 -2.25; Al 1.74 6.14 -2.25; Al 5.21 3.68 -2.25; Al 8.68 1.23 -2.25; Al 0.00 3.68 -2.25; Al 3.47 1.23 -2.25; Al 3.47 8.59 -2.25; Al -1.74 8.59 -2.25; Ir 4.34 6.14 -2.33; Ir -0.87 6.14 -2.33; Ir 2.60 3.68 -2.33; Ir 6.08 1.23 -2.33; Ir 7.81 3.68 -2.33; Ir 0.87 1.23 -2.33; Ir 0.87 8.59 -2.33; Ir 6.08 8.59 -2.33; Al 5.21 7.36 0.00; Al 0.00 7.36 0.00; Al 3.47 4.91 0.00; Al 6.94 2.45 0.00; Al -1.73 4.91 0.00; Al 1.74 2.45 0.00; Al 5.21 0.00 0.00; Al 0.00 0.00 0.00; Ir 6.08 4.91 -0.25; Ir 0.87 4.91 -0.25; Ir 4.34 2.45 -0.24; Ir 7.81 0.00 -0.24; Ir -0.87 2.45 -0.24; Ir 2.60 0.00 -0.24; Ir 2.60 7.36 -0.25; Ir -2.60 7.36 -0.25"}, "layers": [{"copies": 1, "per_nm²": 1.0, "each_further_copy_eV": {"rev-vdW-DF2": -2.01, "r²SCAN+rVV10": -2.02, "optB88-vdW": -1.91, "RPBE": -1.58, "range": "0.44 eV, 23% of their mean size (0.11 eV without RPBE)", "signs": "agree"}, "in_rev-vdW-DF2": {"copies_by_their_bonds": {"N to 1 Ir": 1}, "bonds_to_the_slab_Å": {"N–Ir": "1.78"}, "mean_bader_charge_e": -0.27, "work_function_eV": 5.04, "largest_move_of_a_slab_atom_Å": 0.31, "the_last_copy's_wavenumbers_cm-1": "56 62 372 391 508 1807", "structure_Å": "N 9.55 2.45 1.85; O 9.55 2.45 3.01"}}, {"copies": 4, "per_nm²": 3.9, "each_further_copy_eV": {"rev-vdW-DF2": -1.78, "r²SCAN+rVV10": -1.88, "optB88-vdW": -1.75, "RPBE": -1.01, "range": "0.87 eV, 54% of their mean size (0.13 eV without RPBE)", "signs": "agree"}, "mean_of_all_copies_eV": {"rev-vdW-DF2": -1.84, "r²SCAN+rVV10": -1.91, "optB88-vdW": -1.79, "RPBE": -1.15}, "in_rev-vdW-DF2": {"copies_by_their_bonds": {"N to 1 Al and 1 Ir; O to 1 Al and 1 Ir": 2, "N to 1 Ir": 2}, "bonds_to_the_slab_Å": {"N–Al": "1.89", "N–Ir": "1.80 to 2.02", "O–Al": "1.82", "O–Ir": "2.28"}, "to_the_nearest_other_copy_Å": "3.05", "mean_bader_charge_e": -0.94, "work_function_eV": 5.16, "largest_move_of_a_slab_atom_Å": 0.25, "the_last_copy_is_bonded": "N to 1 Al and 1 Ir; O to 1 Al and 1 Ir", "the_last_copy's_wavenumbers_cm-1": "257 308 438 505 584 640", "structure_Å": "N 0.58 9.35 1.13; O 0.92 7.90 1.27; N 7.85 7.36 1.79; O 7.89 7.37 2.95; N 4.33 2.49 1.79; O 4.32 2.54 2.95; N 5.14 6.12 1.13; O 3.67 5.95 1.27"}}, {"copies": 6, "per_nm²": 5.9, "each_further_copy_eV": {"rev-vdW-DF2": -1.6, "r²SCAN+rVV10": -1.64, "optB88-vdW": -1.57, "RPBE": -0.92, "range": "0.72 eV, 50% of their mean size (0.07 eV without RPBE)", "signs": "agree"}, "mean_of_all_copies_eV": {"rev-vdW-DF2": -1.76, "r²SCAN+rVV10": -1.82, "optB88-vdW": -1.72, "RPBE": -1.08}, "in_rev-vdW-DF2": {"copies_by_their_bonds": {"N to 1 Ir": 3, "N to 2 Al and 1 Ir; O to 1 Al and 1 Ir": 1, "N to 1 Al and 1 Ir; O to 1 Al and 1 Ir": 1, "N to 2 Al and 1 Ir; O to 1 Al": 1}, "bonds_to_the_slab_Å": {"N–Al": "1.86 to 2.45", "N–Ir": "1.80 to 2.10", "O–Al": "1.82", "O–Ir": "2.27 to 2.30"}, "to_the_nearest_other_copy_Å": "2.95 to 3.04", "mean_bader_charge_e": -0.91, "work_function_eV": 5.31, "largest_move_of_a_slab_atom_Å": 0.25, "the_last_copy_is_bonded": "N to 2 Al and 1 Ir; O to 1 Al", "the_last_copy's_wavenumbers_cm-1": "144 275 431 488 550 795", "structure_Å": "N 4.32 2.38 1.77; O 4.30 2.45 2.93; N 4.31 9.80 1.80; O 4.30 9.73 2.96; N 0.94 4.85 1.74; O 0.84 4.68 2.88; N 0.65 9.26 1.14; O 0.98 7.82 1.28; N 3.58 6.05 1.21; O 5.07 6.22 1.27; N 0.00 1.39 1.22; O 1.34 1.75 1.53"}}, {"copies": 8, "per_nm²": 7.8, "each_further_copy_eV": {"rev-vdW-DF2": -1.57, "r²SCAN+rVV10": -1.64, "optB88-vdW": -1.56, "RPBE": -0.83, "range": "0.81 eV, 58% of their mean size (0.08 eV without RPBE)", "signs": "agree"}, "mean_of_all_copies_eV": {"rev-vdW-DF2": -1.71, "r²SCAN+rVV10": -1.78, "optB88-vdW": -1.68, "RPBE": -1.02}, "in_rev-vdW-DF2": {"copies_by_their_bonds": {"N to 1 Ir": 4, "N to 2 Al and 1 Ir; O to 1 Al and 1 Ir": 4}, "bonds_to_the_slab_Å": {"N–Al": "1.87 to 2.50", "N–Ir": "1.81 to 2.12", "O–Al": "1.81 to 1.82", "O–Ir": "2.23 to 2.34"}, "to_the_nearest_other_copy_Å": "2.80 to 3.06", "mean_bader_charge_e": -0.91, "work_function_eV": 5.51, "largest_move_of_a_slab_atom_Å": 0.2, "the_last_copy_is_bonded": "N to 2 Al and 1 Ir; O to 1 Al and 1 Ir", "the_last_copy's_wavenumbers_cm-1": "262 313 428 540 563 634", "structure_Å": "N 0.89 4.94 1.76; O 0.72 4.73 2.89; N -2.59 7.38 1.76; O -2.49 7.55 2.90; N 4.26 2.28 1.77; O 4.58 2.78 2.77; N 4.32 9.73 1.76; O 4.20 9.57 2.90; N 0.65 9.35 1.24; O 0.94 7.88 1.29; N 3.54 6.10 1.22; O 5.04 6.31 1.29; N 7.60 4.42 1.23; O 7.93 2.94 1.26; N 1.66 1.28 1.23; O 0.17 1.08 1.26"}}, {"copies": 9, "per_nm²": 8.8, "each_further_copy_eV": {"rev-vdW-DF2": -0.7, "r²SCAN+rVV10": -0.33, "optB88-vdW": -0.59, "RPBE": -0.23, "range": "0.47 eV, 102% of their mean size (0.37 eV without RPBE)", "signs": "agree"}, "mean_of_all_copies_eV": {"rev-vdW-DF2": -1.6, "r²SCAN+rVV10": -1.62, "optB88-vdW": -1.56, "RPBE": -0.93}, "in_rev-vdW-DF2": {"copies_by_their_bonds": {"N to 1 Ir": 5, "N to 1 Al and 1 Ir; O to 1 Al and 1 Ir": 1, "N to 2 Al and 1 Ir; O to 1 Al": 1, "N to 2 Al and 1 Ir; O to 1 Al and 1 Ir": 1, "N to 1 Al and 1 Ir": 1}, "bonds_to_the_slab_Å": {"N–Al": "1.88 to 2.49", "N–Ir": "1.82 to 2.13", "O–Al": "1.83 to 1.84", "O–Ir": "2.27"}, "to_the_nearest_other_copy_Å": "2.58 to 2.93", "mean_bader_charge_e": -0.71, "work_function_eV": 5.57, "largest_move_of_a_slab_atom_Å": 0.25, "the_last_copy_is_bonded": "N to 1 Al and 1 Ir", "the_last_copy's_wavenumbers_cm-1": "120 185 323 362 524 1480", "structure_Å": "N 4.36 9.98 1.76; O 4.16 9.88 2.90; N 7.11 3.61 1.26; O 8.58 3.79 1.27; N 0.01 8.80 1.25; O 1.17 9.42 1.70; N -2.32 7.43 1.79; O -2.51 6.86 2.79; N 0.09 1.23 1.17; O 1.56 1.37 1.24; N 0.82 4.72 1.77; O 1.03 4.96 2.90; N 4.37 2.38 1.73; O 4.73 2.72 2.78; N 2.69 7.29 1.75; O 2.73 7.14 2.90; N 5.41 6.11 1.38; O 5.50 5.94 2.57"}}, {"copies": 10, "per_nm²": 9.8, "each_further_copy_eV": {"rev-vdW-DF2": -1.03, "r²SCAN+rVV10": -0.92, "optB88-vdW": -1.0, "RPBE": -0.19, "range": "0.84 eV, 107% of their mean size (0.11 eV without RPBE)", "signs": "agree"}, "mean_of_all_copies_eV": {"rev-vdW-DF2": -1.54, "r²SCAN+rVV10": -1.55, "optB88-vdW": -1.5, "RPBE": -0.86}, "in_rev-vdW-DF2": {"copies_by_their_bonds": {"N to 1 Ir": 4, "N to 1 Al and 1 Ir": 3, "N to 2 Al and 1 Ir; O to 1 Ir": 1, "N to 2 Al and 1 Ir": 1, "N to 2 Al and 1 Ir; O to 1 Al": 1}, "bonds_to_the_slab_Å": {"N–Al": "1.94 to 2.37", "N–Ir": "1.82 to 2.10", "O–Al": "1.85", "O–Ir": "2.15"}, "to_the_nearest_other_copy_Å": "2.63 to 2.86", "mean_bader_charge_e": -0.66, "work_function_eV": 5.79, "moment_of_the_cell_μB": 0.4, "largest_move_of_a_slab_atom_Å": 0.23, "the_last_copy_is_bonded": "N to 2 Al and 1 Ir; O to 1 Al", "the_last_copy's_wavenumbers_cm-1": "260 281 391 442 562 942", "structure_Å": "N 5.98 4.74 1.71; O 6.21 5.04 2.81; N 0.90 4.81 1.77; O 1.47 5.24 2.70; N 3.21 3.22 1.12; O 4.14 2.56 1.82; N 7.78 0.07 1.75; O 7.84 0.22 2.90; N 7.06 8.61 1.39; O 7.15 8.52 2.59; N -1.81 6.05 1.33; O -1.82 6.13 2.54; N 2.87 -0.03 1.76; O 2.76 -0.58 2.80; N 0.45 1.69 1.23; O 0.32 1.76 2.46; N 8.11 2.86 1.34; O 8.35 3.01 2.51; N 3.43 6.55 1.28; O 4.61 7.11 1.69"}}, {"copies": 12, "per_nm²": 11.7, "each_further_copy_eV": {"rev-vdW-DF2": -1.0, "r²SCAN+rVV10": -0.81, "optB88-vdW": -0.97, "RPBE": -0.28, "range": "0.72 eV, 94% of their mean size (0.19 eV without RPBE)", "signs": "agree"}, "mean_of_all_copies_eV": {"rev-vdW-DF2": -1.45, "r²SCAN+rVV10": -1.42, "optB88-vdW": -1.41, "RPBE": -0.76}, "in_rev-vdW-DF2": {"copies_by_their_bonds": {"N to 1 Al and 1 Ir": 8, "N to 1 Ir": 4}, "bonds_to_the_slab_Å": {"N–Al": "1.93", "N–Ir": "1.96 to 2.07"}, "to_the_nearest_other_copy_Å": "2.43 to 2.76", "mean_bader_charge_e": -0.54, "work_function_eV": 6.08, "largest_move_of_a_slab_atom_Å": 0.19, "the_last_copy_is_bonded": "N to 1 Ir", "the_last_copy's_wavenumbers_cm-1": "107 198 317 338 366 1663", "structure_Å": "N 4.36 9.72 1.82; O 4.85 10.17 2.78; N 3.48 3.70 1.30; O 3.48 3.57 2.50; N 7.08 8.66 1.32; O 7.25 8.57 2.51; N 0.85 5.01 1.82; O 0.35 4.56 2.78; N -1.88 6.07 1.32; O -2.04 6.15 2.51; N 5.20 1.20 1.30; O 5.19 1.33 2.50; N -0.88 9.80 1.82; O -0.58 10.41 2.77; N 8.07 2.77 1.35; O 8.23 2.77 2.54; N 0.60 2.14 1.35; O 0.45 2.14 2.54; N 1.16 7.72 1.28; O 1.27 7.71 2.49; N 4.05 7.01 1.28; O 3.94 7.02 2.49; N 6.08 4.93 1.82; O 5.79 4.32 2.77"}}, {"copies": 14, "per_nm²": 13.7, "each_further_copy_eV": {"rev-vdW-DF2": 0.14, "r²SCAN+rVV10": 0.32, "optB88-vdW": 0.22, "RPBE": 1.45, "range": "1.31 eV, 246% of their mean size (0.18 eV without RPBE)", "signs": "agree"}, "mean_of_all_copies_eV": {"rev-vdW-DF2": -1.22, "r²SCAN+rVV10": -1.18, "optB88-vdW": -1.18, "RPBE": -0.44}, "in_rev-vdW-DF2": {"copies_by_their_bonds": {"N to 1 Al and 1 Ir": 12, "N to 2 Al and 1 Ir": 2}, "bonds_to_the_slab_Å": {"N–Al": "1.95 to 2.08", "N–Ir": "2.03 to 2.20"}, "to_the_nearest_other_copy_Å": "1.91 to 2.35", "mean_bader_charge_e": -0.57, "work_function_eV": 6.65, "largest_move_of_a_slab_atom_Å": 0.17, "the_last_copy_is_bonded": "N to 1 Al and 1 Ir", "the_last_copy's_wavenumbers_cm-1": "187 235 311 465 496 1507", "structure_Å": "N 7.05 8.57 1.48; O 7.46 8.54 2.61; N 8.71 3.60 1.41; O 8.91 3.55 2.59; N 3.88 6.42 1.28; O 3.66 6.46 2.47; N 6.67 3.94 1.35; O 6.41 4.17 2.50; N 1.34 8.30 1.28; O 1.56 8.25 2.47; N 5.14 8.51 1.51; O 4.74 8.55 2.63; N 1.50 3.75 1.37; O 1.27 3.78 2.55; N 2.02 0.97 1.35; O 2.26 0.74 2.50; N -0.03 1.31 1.41; O -0.23 1.36 2.58; N 3.67 3.72 1.37; O 3.88 3.65 2.55; N 7.18 1.16 1.37; O 7.41 1.13 2.55; N 5.01 1.19 1.37; O 4.80 1.26 2.55; N 0.07 6.22 1.51; O 0.47 6.18 2.63; N -1.85 6.16 1.48; O -2.25 6.19 2.61"}}], "denser_layers": "With 16 copies DFT's relaxations left no such layer: two copies came within bonding distance (1 start). So the last row is where the search ended, and a real layer may saturate before or after it.", "unevenness": "In rev-vdW-DF2 these counts lie above patches of a thinner and a denser layer: 9 (0.23 eV a cell). Either the copies gather into islands, or the cell or the search missed a lower arrangement.", "lower_structures": ["In rev-vdW-DF2, with 14 in the cell, a start in which two copies came within bonding distance ended 0.96 eV a cell lower, so that layer is at best metastable."], "whether_the_methods_agree_on_further_copies": {"margin_eV": 0.05, "on_each_member's_sign": {"agree": 8, "disagree": 0}, "on_each_pair's_order": {"agree": 25, "disagree": 1, "too_close_to_tell": 2}}, "run_times": ["a search for a fragment's layers with the learned potential PET-MAD (104 atoms): 2,290 s on 16 vCPUs (AMD EPYC).", "anneals by molecular dynamics, and relaxations with a learned potential, and not DFT, 9 runs (66 to 96 atoms): 93 to 142 s each on one shared H100.", "relaxations with a learned potential, and not DFT, 9 runs (66 to 96 atoms): 1 to 3 s each on one shared H100.", "rev-vdW-DF2 relaxation of a slab in our DFT code, 34 runs (64 to 96 atoms): 18 to 195 s each on 16 vCPUs (AMD EPYC).", "rev-vdW-DF2 single point on a slab in our DFT code, with a search for lower electronic states, 10 runs (64 to 92 atoms): 18 to 484 s each on 16 vCPUs (AMD EPYC, Intel Xeon).", "r²SCAN+rVV10 single point on a slab in our DFT code, with a search for lower electronic states, 9 runs (64 to 92 atoms): 67 to 693 s each on 16 vCPUs (AMD EPYC, Intel Xeon).", "optB88-vdW single point on a slab in our DFT code, with a search for lower electronic states, 9 runs (64 to 92 atoms): 24 to 246 s each on 16 vCPUs (AMD EPYC).", "RPBE single point on a slab in our DFT code, with a search for lower electronic states, 9 runs (64 to 92 atoms): 18 to 198 s each on 16 vCPUs (AMD EPYC).", "rev-vdW-DF2 force constants of an adsorbate by finite differences in our DFT code, 8 runs (66 to 92 atoms): 130 to 185 s each on 16 vCPUs (AMD EPYC)."]}